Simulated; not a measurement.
{"material": "Im-3m Ta(110) on P4₂/mnm RuO₂(110)", "family": "joints between two conductors", "design": {"substrate": "RuO2", "film": "Ta", "fit": 1}, "method": "One abrupt interface between two stoichiometric slabs in vacuum, at 0 K, with the film strained to the substrate. Each crystal was relaxed beforehand in r²SCAN+rVV10 in VASP. The learned potential PET-MAD ranked its faces and endings, and with D3 chose the arrangement, and but for a ferromagnet set the film's thinning and inner displacements and each slab's far face, which DFT holds as they are. r²SCAN+rVV10 in our DFT code (PAW, 480 eV, dipole correction) relaxed up to 6 Å on each side of the interface, and the same atoms of each slab alone, for up to three pairs of endings. The values are those of the pair with the highest work of separation less what its two cuts cost in the potential.", "check_against_measurements": {"summary": "The works were compared with published values for 30 pairs. The 6 pairs of solid elements, whose values rest on estimated surface energies, were 0.27 J/m² off (root mean square), but the 24 of a metal on a carbide, nitride or boride, mostly measured as liquid drops and then raised by 28% (the median by which the solid metals' calculated surface energies exceed their liquids' measured surface tensions), were 1.3 J/m² too high on average, and their differences hardly beat predicting none (1.15 against 1.26 J/m²). The work functions of 41 faces, nearly all of elements, were 0.31 eV off, and 0.11 eV too low on average. Works between other compounds, and the distance, are unchecked. About a fifth of the library was added after this comparison: most of its magnets, ordered alloys and semimetals, every crystal of over 24 atoms, and those with Pr, Nd or a noble gas.", "properties": {"work of separation": {"bar": "missed, with an error in a change of 1.18 J/m², against a bar of 0.45 and 1.44 for predicting no change", "least_change_taken_as_resolved": "1.45 J/m²"}, "contact potential": {"bar": "missed, with an error in a change of 0.41 eV, against a bar of 0.30 and 0.82 for predicting no change", "least_change_taken_as_resolved": "0.45 eV"}}}, "warnings": ["Nothing tests whether the two crystals would react, or whether this interface could be grown. Other faces, endings or oxygen contents can give very different values."], "substrate": {"formula": "RuO2", "space_group": "P4_2/mnm", "lattice_lengths_A": [4.469, 4.469, 3.11], "face": "(110)", "cells_in_the_ending": 1, "outer_planes_before_relaxing": "O, Ru₂O₂ at 1.2 Å, O at 2.5 Å", "bare_work_function_eV": 5.46}, "film": {"formula": "Ta", "space_group": "Im-3m", "lattice_lengths_A": [3.294, 3.294, 3.294], "face": "(110)", "cells_in_the_ending": 1, "outer_planes_before_relaxing": "Ta, Ta at 2.3 Å", "bare_work_function_eV": 5.03}, "fit": "8 cells of Ta(110) on 3 of RuO₂(110), with [001] along [1-10], in 59.0 Å² and 112 atoms; the film is strained by +0.1% and −4.1% in the plane and +2.6% along its normal", "values": {"work_of_separation_J_per_m2": 4.81, "shortest_distance_across_A": 1.88, "contact_potential_eV": -0.44}, "standard_errors": {}, "definitions": {"work_of_separation_J_per_m2": "The energy to part the interface into two relaxed slabs, with the film still strained.", "shortest_distance_across_A": "The shortest distance between an atom of the substrate and one of the film.", "contact_potential_eV": "The film's work function less the substrate's, on the bare faces that join."}, "search": ["the learned potential PET-MAD, with D3's dispersion, relaxed 32 placings, and has a work of separation of 4.82 J/m² for this one", "RuO₂ ends, before relaxing and in one cell of its face, in O, Ru₂O₂ at 1.2 Å, O at 2.5 Å"], "other_endings": [], "bonding": "shortest distance across 1.88 Å (Ta–O, the film's atom first); contacts within 1.17 times their covalent radii and 0.7 Å of both atoms' shortest: Ta–O 22.0 per nm² at 1.88–2.31 Å, Ta–Ru 13.6 per nm² at 2.36–2.77 Å", "structure": {"cell_A": [[0.0, 6.32, 0.0], [-9.331, 0.0, 0.0], [0.0, 0.0, 35.84]], "symbols": "O Ru Ru O O O O Ru Ru O O O O Ru Ru O O O O Ru Ru O O O O Ru Ru O O O O Ru Ru O O O O Ru Ru O O O O Ru Ru O O O O Ru Ru O O O O Ru Ru O O O O Ru Ru O O O O Ru Ru O O O Ta Ta Ta Ta Ta Ta Ta Ta Ta Ta Ta Ta Ta Ta Ta Ta Ta Ta Ta Ta Ta Ta Ta Ta Ta Ta Ta Ta Ta Ta Ta Ta Ta Ta Ta Ta Ta Ta Ta Ta", "substrate_atoms": 72, "positions_from_the_learned_potential_A": [[-6.22, 0.0, 6.57], [-6.22, 3.16, 7.84], [-4.67, 0.0, 7.67], [-4.66, 1.96, 7.7], [-4.66, 4.36, 7.7], [-6.22, 0.0, 8.96], [-6.22, 3.16, 9.71], [-6.22, 0.0, 10.89], [-4.67, 3.16, 10.92], [-4.66, 5.1, 10.91], [-4.66, 1.22, 10.91], [-6.22, 3.16, 12.14], [-6.22, 0.0, 12.85], [-6.23, 3.17, 14.05], [-4.65, 0.0, 14.12], [-4.67, 1.94, 14.09], [-4.67, 4.38, 14.06], [-6.22, 6.3, 15.35], [-6.23, 3.21, 15.96], [-6.23, 0.05, 17.42], [-4.65, 3.2, 17.11], [-4.69, 5.11, 17.59], [-4.67, 1.29, 17.55], [-6.18, 3.15, 18.52], [-3.11, 0.0, 6.57], [-3.11, 3.16, 7.84], [-1.56, 0.0, 7.67], [-1.55, 1.96, 7.7], [-1.55, 4.36, 7.7], [-3.11, 0.0, 8.96], [-3.11, 3.16, 9.71], [-3.11, 0.0, 10.89], [-1.56, 3.16, 10.92], [-1.55, 5.1, 10.91], [-1.55, 1.22, 10.91], [-3.11, 3.16, 12.14], [-3.11, 0.0, 12.85], [-3.11, 3.17, 14.04], [-1.57, 0.0, 14.12], [-1.55, 1.94, 14.09], [-1.55, 4.38, 14.07], [-3.11, 6.32, 15.32], [-3.11, 3.2, 15.94], [-3.11, 0.04, 17.74], [-1.56, 3.2, 17.11], [-1.52, 5.11, 17.59], [-1.55, 1.29, 17.55], [-3.11, 3.19, 18.28], [-0.0, 0.0, 6.57], [-9.33, 3.16, 7.84], [-7.78, 0.0, 7.67], [-7.77, 1.96, 7.7], [-7.77, 4.36, 7.7], [-9.33, 0.0, 8.96], [-0.0, 3.16, 9.71], [-9.33, 0.0, 10.89], [-7.78, 3.16, 10.92], [-7.77, 5.1, 10.91], [-7.77, 1.22, 10.91], [0.0, 3.16, 12.14], [0.0, 0.0, 12.85], [-9.32, 3.17, 14.05], [-7.78, 0.0, 14.11], [-7.77, 1.94, 14.08], [-7.77, 4.39, 14.06], [-0.0, 6.3, 15.35], [-9.32, 3.21, 15.96], [-9.32, 0.06, 17.42], [-7.78, 3.17, 17.16], [-7.77, 5.11, 17.6], [-7.78, 1.25, 17.17], [-0.04, 3.15, 18.52], [-0.77, 1.55, 29.27], [-0.77, 3.13, 26.99], [-0.77, 1.55, 24.59], [-0.75, 3.13, 22.16], [-0.8, 1.5, 19.65], [-5.43, 1.55, 29.27], [-5.44, 3.13, 26.99], [-5.44, 1.55, 24.59], [-5.47, 3.13, 22.16], [-5.41, 1.5, 19.65], [-3.1, 3.13, 29.27], [-3.1, 4.71, 26.99], [-3.1, 3.13, 24.59], [-3.11, 4.73, 22.34], [-3.11, 3.14, 20.14], [-0.77, 4.71, 29.27], [-0.77, 6.29, 26.99], [-0.77, 4.71, 24.59], [-0.74, 6.29, 22.17], [-0.86, 4.77, 19.65], [-7.76, 3.13, 29.27], [-7.77, 4.71, 26.99], [-7.77, 3.13, 24.59], [-7.77, 4.73, 22.13], [-7.77, 3.12, 19.86], [-5.43, 4.71, 29.27], [-5.44, 6.29, 26.99], [-5.44, 4.71, 24.59], [-5.47, 6.29, 22.17], [-5.35, 4.77, 19.65], [-3.1, 6.29, 29.27], [-3.1, 1.55, 26.99], [-3.1, 6.29, 24.59], [-3.11, 1.54, 22.35], [-3.11, 0.01, 20.11], [-7.76, 6.29, 29.27], [-7.77, 1.55, 26.99], [-7.77, 6.29, 24.59], [-7.77, 1.53, 22.13], [-7.77, 6.2, 19.58]], "relaxed_positions_A": [[-6.22, 0.0, 6.57], [-6.22, 3.16, 7.84], [-4.67, 0.0, 7.67], [-4.66, 1.96, 7.7], [-4.66, 4.36, 7.7], [-6.22, 0.0, 8.96], [-6.22, 3.16, 9.71], [-6.22, 0.0, 10.89], [-4.67, 3.16, 10.92], [-4.66, 5.1, 10.91], [-4.66, 1.22, 10.91], [-6.22, 3.16, 12.14], [-6.22, 0.0, 12.85], [-6.23, 3.16, 14.04], [-4.65, -0.0, 14.13], [-4.67, 1.93, 14.06], [-4.67, 4.39, 14.06], [-6.22, 6.32, 15.35], [-6.24, 3.16, 15.96], [-6.19, -0.0, 17.44], [-4.65, 3.16, 17.08], [-4.66, 5.05, 17.57], [-4.66, 1.26, 17.57], [-6.21, 3.15, 18.55], [-3.11, 0.0, 6.57], [-3.11, 3.16, 7.84], [-1.56, 0.0, 7.67], [-1.55, 1.96, 7.7], [-1.55, 4.36, 7.7], [-3.11, 0.0, 8.96], [-3.11, 3.16, 9.71], [-3.11, 0.0, 10.89], [-1.56, 3.16, 10.92], [-1.55, 5.1, 10.91], [-1.55, 1.22, 10.91], [-3.11, 3.16, 12.14], [-3.11, 0.0, 12.85], [-3.11, 3.16, 14.02], [-1.57, -0.0, 14.13], [-1.55, 1.93, 14.06], [-1.55, 4.39, 14.06], [-3.11, 6.32, 15.33], [-3.11, 3.16, 15.93], [-3.11, -0.0, 17.76], [-1.57, 3.16, 17.08], [-1.56, 5.05, 17.57], [-1.56, 1.26, 17.57], [-3.11, 3.16, 18.28], [-0.0, 0.0, 6.57], [-9.33, 3.16, 7.84], [-7.78, 0.0, 7.67], [-7.77, 1.96, 7.7], [-7.77, 4.36, 7.7], [-9.33, 0.0, 8.96], [-0.0, 3.16, 9.71], [-9.33, 0.0, 10.89], [-7.78, 3.16, 10.92], [-7.77, 5.1, 10.91], [-7.77, 1.22, 10.91], [0.0, 3.16, 12.14], [0.0, 0.0, 12.85], [-9.32, 3.16, 14.04], [-7.78, -0.0, 14.13], [-7.78, 1.92, 14.06], [-7.78, 4.39, 14.06], [-0.0, 6.32, 15.35], [-9.31, 3.16, 15.96], [-9.36, -0.0, 17.44], [-7.78, 3.16, 17.14], [-7.78, 5.09, 17.52], [-7.78, 1.23, 17.51], [-0.01, 3.15, 18.55], [-0.77, 1.57, 29.28], [-0.78, 3.15, 27.01], [-0.78, 1.57, 24.6], [-0.72, 3.15, 22.15], [-0.85, 1.49, 19.62], [-5.44, 1.57, 29.28], [-5.44, 3.15, 27.01], [-5.44, 1.57, 24.6], [-5.5, 3.15, 22.15], [-5.37, 1.49, 19.62], [-3.11, 3.15, 29.28], [-3.11, 4.73, 27.01], [-3.11, 3.15, 24.6], [-3.11, 4.73, 22.34], [-3.11, 3.15, 20.16], [-0.77, 4.73, 29.28], [-0.78, 6.31, 27.01], [-0.78, 4.73, 24.6], [-0.74, 6.31, 22.19], [-0.85, 4.82, 19.62], [-7.77, 3.15, 29.28], [-7.77, 4.73, 27.01], [-7.78, 3.15, 24.6], [-7.78, 4.76, 22.12], [-7.78, 3.15, 19.87], [-5.44, 4.73, 29.28], [-5.44, 6.31, 27.01], [-5.44, 4.73, 24.6], [-5.48, 6.31, 22.19], [-5.37, 4.82, 19.62], [-3.11, 6.31, 29.28], [-3.11, 1.57, 27.01], [-3.11, 6.31, 24.6], [-3.11, 1.57, 22.34], [-3.11, -0.01, 20.12], [-7.77, 6.31, 29.28], [-7.77, 1.57, 27.01], [-7.78, 6.31, 24.6], [-7.78, 1.54, 22.12], [-7.78, 6.31, 19.46]], "largest_force_eV_per_A": 0.069}, "run_times": ["structure search with the learned potential PET-MAD and D3 (112 atoms): 180 s on 16 vCPUs (AMD EPYC).", "r²SCAN+rVV10 relaxation of a slab in our DFT code, 3 runs (40 to 112 atoms): 45 to 364 s each on 16 vCPUs (AMD EPYC, Intel Xeon).", "r²SCAN+rVV10 single point of a slab in our DFT code, 3 runs (40 to 112 atoms): 46 to 229 s each on 16 vCPUs (AMD EPYC)."]}